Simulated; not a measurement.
{"formula": "ScTiNi4", "space_group": "F-43m", "property": "optical response and colour of a metal", "method": {"name": "r²SCAN", "program": "dft", "known_error": "In our tests on 21 metals, its reflectance near 633 nm missed the measured one by 4 percentage points in the median, but by 19 to 28 in copper, TiN and AuAl₂, and in an earlier test by 38 in VN."}, "notes": ["The spectrum is that of independent particles, without local fields or spin–orbit coupling. The free electrons' damping isn't calculated, but taken as 0.1 eV. The transitions between bands are smeared by 0.1 eV, and their lifetimes, which would smooth peaks and dips, are left out.", "A reflectance is a flat surface's at normal incidence, and the colour is that of its mirror reflection in daylight. They and ε are means over polarisations. The film is free-standing and has that mean ε, and the sunlight is AM1.5G. The sphere is far smaller than the wavelength, and a value for a range is a mean over photon energy.", "The lowest plasmon is taken as the first energy at which ε₁ rises through zero with an ε₂ under 2, or under 5 if that zero is sharp. The strongest peak of energy loss can lie far higher. Over 8 eV ε₁ often grazes zero, so the plasmon can be many eV wide, and another zero could have counted. Its energy hasn't been tested against measurement."], "values": {"unscreened_plasma_energy_of_free_electrons_eV": 3.3, "lowest_plasmon_eV": 9.76, "interband_onset_eV": null, "reflectance_percent": {"450 nm": 56, "550 nm": 61, "633 nm": 75, "650 nm": 75}, "permittivity_at_633_nm": {"ε1": -21, "ε2": 23}, "interband_ε2": {"0.5 eV": 107, "0.75 eV": 57, "1 eV": 47, "1.25 eV": 71, "1.5 eV": 54, "2 eV": 19, "3 eV": 13, "5 eV": 7.1}, "plasmonic_quality_−ε1/ε2_at_633_nm": 0.92, "colour_CIELAB": {"L*": 85, "a*": 4, "b*": 7, "C*": 8}, "sunlight_absorbed_by_an_opaque_piece_percent": 32, "daylight_through_a_10_nm_film_percent": 22, "absorption_of_a_small_sphere_in_water_um2_per_um3": {"400 to 700 nm": 15, "700 to 1350 nm": 2.4}, "mean_interband_ε2_from_800_to_2500_nm": 62}, "structure": {"cell": {"a": 6.749}, "sites": [["Sc", "4a", 0, 0, 0], ["Ti", "4c", 0.25, 0.25, 0.25], ["Ni", "16e", 0.6247, 0.6247, 0.6247]], "relaxed_in": "r²SCAN", "starting_structure": "a calculated one from the Alexandria database"}, "ground_state": {"method": "r²SCAN", "program": "dft", "energy_above_hull_meV_per_atom": 78, "magnetic_order": "none"}, "notes_on_the_results": {"notes": ["The mean ε₁ first rises through zero at 0.32 eV, but with an ε₂ of 123 that is too damped to count as a plasmon. The lowest zero that is sharp, or has little loss, is the plasmon at 9.76 eV.", "Up to 8 eV, the mean ε₂ of the transitions between bands has a local peak of 73 at 1.2 eV. It is already over 1 at 0.3 eV, the lowest energy that is looked at, so no onset is given. A clear window, in which it stays under 1 just above the plasmon, is looked for only where the plasmon lies under 5 eV.", "The absorption of a small sphere of it in water has no strong, clear peak between 0.5 and 5 eV, but rises to 75 μm² per μm³ by 5 eV. The sphere's plasmon needs ε₁ near −3.5 and a small ε₂."]}, "run_times": {"this_property": ["r²SCAN single point with independent-particle optics (6 atoms, 9×9×9 k-mesh, 105 bands, k·p interpolation between the k-points): 37 s on 4 vCPUs (AMD EPYC)."]}}